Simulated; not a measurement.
{"formula": "SrTi(PO4)2", "space_group": "C2/c", "property": "vacancy", "of": {"defect": "O vacancy", "site": ["O", "8f", 0.0483, 0.2825, 0.1036], "charge": 0}, "method": {"name": "r²SCAN supercell, relaxed in a fixed cell", "program": "dft", "known_error": "In 25 pure metals the vacancy's energy was 0.3 eV from the measured one on average and up to 1.1 eV off, and O's in twelve oxides 0.8 eV and up to 1.9; no alloy or metallic compound was checked, and of magnetic compounds only two oxides, whose O vacancies were 0.3 and 0.9 eV too high."}, "notes": ["It is in a supercell of 120 atoms that repeats every 11.3 Å.", "In the compound the chemical potential of O is at most its element's, and wherever it is lower, the vacancy costs less by as much.", "Only the neutral defect was calculated, though in a crystal with a gap a charged one may cost less.", "An element's sites are numbered in the order in which the structure lists them.", "The remaining notes are on the crystal's structure and ground state.", "In a wide-gap oxide of Ti, V, Nb, Ta, Mo or W, the gap in r²SCAN is typically 0 to 15% below the measured edge of absorption, by our tests."], "values": {"formation_energy_with_its_atom_put_in_its_element_eV": 4.5, "the_same_with_no_atom_moved_eV": 4.86, "element_as": "O₂ molecules", "change_of_net_moment_muB": 0.0}, "structure": {"cell": {"a": 16.503, "b": 5.186, "c": 8.154, "beta": 116.66}, "sites": [["Sr", "4e", 0, 0.6839, 0.25], ["Ti", "4c", 0.25, 0.25, 0], ["P", "8f", 0.1422, 0.2375, 0.256], ["O", "8f", 0.0483, 0.2825, 0.1036], ["O", "8f", 0.1455, 0.0227, 0.8525], ["O", "8f", 0.1653, 0.4591, 0.3986], ["O", "8f", 0.2164, 0.2307, 0.1917]], "relaxed_in": "r²SCAN", "starting_structure": "a measured one from the Crystallography Open Database"}, "ground_state": {"method": "r²SCAN", "program": "dft", "energy_above_hull_meV_per_atom": 0, "magnetic_order": "none"}, "notes_on_the_results": {"notes": ["Of the sites that DFT relaxed, the cheapest is O1.", "Relaxing moves the nearest atom, P, by 0.16 Å inwards.", "The crystal's gap in r²SCAN is 3.22 eV, and the vacancy leaves 2.0 electrons in it, about 1.1 eV above the valence band.", "A learned potential (PET-OMat) gave DFT its first guesses, and found no other low minimum by pushing the atoms around this vacancy. Also relaxed: O4, 0.24 eV higher (its largest move is P's 0.37 Å and its highest filled level lies about 1.1 eV above the valence band); O2, 0.37 eV higher (its largest move is O's 0.95 Å, its shortest new contact is O–Sr at 2.65 Å and its highest filled level lies about 1.0 eV above the valence band); O3, 0.55 eV higher (its largest move is O's 0.43 Å and its highest filled level lies about 1.1 eV above the valence band)."]}, "run_times": {"this_property": ["The learned potential PET-OMat, relaxations of a supercell with a vacancy (119 atoms, 4 defect positions): 4.4 min on 16 vCPUs (AMD EPYC).", "r²SCAN relaxation in a fixed cell, 8 runs (6 k-points): from 60 s (119 atoms, 6 steps) to 2.4 min (119 atoms, 10 steps) on 16 vCPUs (Intel Xeon), summing to 12 min.", "r²SCAN single point, 20 runs: from 16 s (24 atoms, 60 k-points) to 1.9 min (119 atoms, 6 k-points, spin-polarised) on 16 vCPUs (Intel Xeon), summing to 27 min.", "r²SCAN single point (24 atoms, 30 k-points): 19 s on 4 vCPUs (Intel Xeon).", "Together these used 12 vCPU-hours.", "Its runs, timed or not, include those on the perfect crystal, but not any shared ones behind its element's energy."]}}